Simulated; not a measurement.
{"formula": "Ag2V4O11", "space_group": "C2/m", "property": "point defect", "of": {"defect": "Mn on V's site", "site": ["V", "4i", 0.3663, 0, 0.5776]}, "method": {"name": "r²SCAN supercell at one k-point, searched from several starting structures in PBEsol, corrected for its size, and set against HSE06's band edges", "program": "VASP 6.6.1, with our DFT code for the band edges and the permittivity, and pydefect 0.10.1 for the correction", "known_error": "Twenty-nine levels of Ti to Cu, nearly all in tetrahedral semiconductors, were 0.2 eV from measured ones on average, but both in gaps of over 3.5 eV were 0.8 too high; formation energies were 0.5 eV off for Schottky and Frenkel pairs, nearly all in halides, and a like calculation of neutral oxygen vacancies was 0.8 eV off."}, "notes": ["Only the nearest neighbours are listed, so longer bonds may be left out.", "The remaining notes are on the crystal's structure and ground state.", "r²SCAN puts Cu's and Ag's filled d levels too high, so such a compound's gap is typically 0.8 to 1.5 eV too narrow, and can close."], "caution": "Some of these results are doubtful; see the notes after them.", "values": {"stable_charges": null, "transition_levels": null}, "structure": {"cell": {"a": 15.271, "b": 3.542, "c": 9.449, "beta": 127.24}, "sites": [["Ag", "4i", 0.1172, 0, 0.7261], ["V", "4i", 0.1461, 0, 0.15], ["V", "4i", 0.3663, 0, 0.5776], ["O", "2a", 0, 0, 0], ["O", "4i", 0.1652, 0, 0.4092], ["O", "4i", 0.1782, 0, 0.0172], ["O", "4i", 0.3187, 0, 0.3584], ["O", "4i", 0.3465, 0, 0.7819], ["O", "4i", 0.5005, 0, 0.3119]], "relaxed_in": "r²SCAN", "starting_structure": "a measured one from the Crystallography Open Database"}, "ground_state": {"method": "r²SCAN", "program": "our DFT code", "energy_above_hull_meV_per_atom": 4, "magnetic_order": "none"}, "notes_on_the_results": {"notes": ["Charges from +2 to −2 were calculated, in a supercell of 102 atoms whose images lie 10.1 Å apart. There, at one mean-value k-point, away from Γ, VASP relaxed 28 defect structures with PBEsol, and then, with r²SCAN, the best at each charge that the defect held. A relaxation stops, often at its first step in the second functional, once it is predicted to gain under 4 meV more in the first or 8 meV in the second, and that gain is counted. One that runs out of steps may have up to 50 meV left. The size correction (after Kumagai and Oba) uses a static permittivity of 10 to 51 by axis. Of two sites it is on the one that is lowest at a charge of +2, by 0.70 eV in PBEsol. Its other charges were started only there, and on another site its levels may differ.", "The band edges are HSE06's, by our DFT code, 1.9 eV apart. Aligned by the mean electrostatic potential, HSE06's valence-band top lies 0.69 eV below r²SCAN's, and its conduction-band bottom 0.43 eV above r²SCAN's, whose gap is 0.78 eV with the supercell's settings. Unless it is said below, a deep level stays put while those edges move, so its depth changes by that edge's shift.", "The defect's levels aren't settled, since at a charge of +1 a run didn't finish or didn't settle.", "The study goes on without counting those runs of the defect, so none of the numbers below is settled. As the Fermi level rises through the gap, the defect's charge goes from +2 to +1, then 0, then −1. (+2/+1) lies 0.38 eV above the valence-band top and 1.52 eV below the conduction-band bottom. (+1/0) lies 0.82 eV above the valence-band top and 1.07 eV below the conduction-band bottom. (0/−1) lies 1.01 eV above the valence-band top and 0.88 eV below the conduction-band bottom.", "At a charge of +2, it has 5 O at 1.62 to 1.95 Å, where V had 5 O at 1.63 to 2.13 Å. At a charge of +1, with one unpaired electron and 62% of the atoms' spin on one Mn, it has 5 O at 1.64 to 1.93 Å, where V had 5 O at 1.63 to 2.13 Å. At a charge of 0, with two unpaired electrons and 78% of the atoms' spin on one Mn, it has 5 O at 1.66 to 1.93 Å, where V had 5 O at 1.63 to 2.13 Å. At a charge of −1, with three unpaired electrons and 82% of the atoms' spin on one Mn, it has 5 O at 1.72 to 2.02 Å, where V had 5 O at 1.63 to 2.13 Å.", "Formation energy, not settled: 1.41 eV with the Fermi level in mid-gap (0.21 eV at the valence-band top and 0.53 eV at the conduction-band bottom), with chemical potentials, counted from the elements at 0 K, of −3.91 eV for Mn and −6.10 eV for V, in equilibrium with elemental Ag, solid AgV₃O₈ from the Materials Project, solid AgVO₃ from the Materials Project and solid MnO₂ from the Materials Project. By these energies the crystal can't form from O₂ at 1000 K and 1 bar (−1.10 eV for O), so, of the growths that its competing phases allow, the one that needs the least of that gas is taken, whether or not it is the best. These energies put the crystal 4 meV per atom above its competing phases of other formulas, which is within the functional's error, so it is taken as level with them, which narrows the chemical potentials' range or fixes them.", "At a charge of −1 the defect can capture a hole from the valence-band top, which frees 1.01 eV. Its luminescence isn't settled, since with the atoms held the charge of 0 came out below its relaxed state, so these numbers are only for information. The relaxation is −0.13 eV within the cell, and 0.05 eV with the correction for its size, which would put the emission's peak at 0.96 eV.", "At a charge of +1 at least one starting structure didn't settle, or rearranged the whole cell, and is left out. Where Mn has a partly filled d or f shell, its levels are less sure, since r²SCAN misplaces such a shell. The spin isn't settled, since with four unpaired electrons the charge of 0 lies only about 0.07 eV higher than with two."]}, "run_times": {"this_property": ["Our DFT code, r²SCAN single point (17 atoms, 48 k-points): 9 s on 4 vCPUs (AMD EPYC).", "Our DFT code, HSE06 single point with band energies (17 atoms, 81 k-points, bands at 8 k-points): 3.9 min on 16 vCPUs (AMD EPYC).", "Our DFT code, r²SCAN single point with band energies (17 atoms, 108 k-points, bands at 4 k-points): 21 s on 4 vCPUs (AMD EPYC).", "Our DFT code, r²SCAN DFPT Γ-point phonons, permittivity and Born charges with their ground state (17 atoms, 120 k-points, further k-points of its own for the field's response): 73 s on 16 vCPUs (AMD EPYC).", "pydefect, finite-size charge corrections, 25 runs: 2 to 4 s each on 4 vCPUs (AMD EPYC), summing to 73 s.", "Its runs, timed or not, include those on the perfect crystal, and any on an element, but not those behind its hull of competing phases."]}}